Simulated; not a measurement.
{"formula": "Bi(HSeO3)(SeO3)", "space_group": "Cmc2_1", "property": "orbital make-up of the electronic states", "method": {"name": "r²SCAN+rVV10, with Löwdin's projections of the states", "program": "our DFT code", "known_error": "In our tests on 61 crystals, our DFT code and VASP agreed within 0.05 eV on a centre and 1 point on a share nine times in ten, but another choice of orbitals often changes a share by 10 to 60% of itself, and typically moves a centre by 0.1 eV, or by 0.3 for an early metal's d and 0.7 for a metal's p."}, "notes": ["Our DFT code projects the states on free atoms' orbitals, made orthogonal by Löwdin's method, and our own script averages over energy, so counts and shares are approximate.", "A shell's centre is the mean energy of the middle 80% of its filled states, over all its element's atoms, and its marks are the means around their 10% and 90% points. Its count includes its share of the bonds, so a formally empty shell has one too.", "Energies are from the valence-band top, and states are counted down to −12 eV, or −17 for Bi 6s. A shell may have gaps between its marks, so its centre is a mean and needn't be a level. Weight in a distant band can pull a mark far out, and the centre too.", "The shares of the highest filled and the lowest empty state are means over any states that are degenerate with them. Those within 0.3 eV can differ, since a flatter band nearby can outweigh that state.", "The rest of the states lies in shells that aren't named, such as most elements' outer s, or in no orbital, as between the atoms.", "These states are calculated without spin–orbit coupling, which would split Bi 6p and Se 4p.", "The remaining notes are on the crystal's structure and ground state.", "Without spin–orbit coupling, a wide gap in r²SCAN+rVV10 of an oxide of Bi is typically within about 10% of the measured edge of absorption.", "With spin–orbit coupling a gap in r²SCAN+rVV10 is usually too narrow, so it needn't be nearer the real one than the gap without."], "caution": "Some of these results are doubtful; see the notes after them.", "structure": {"cell": {"a": 5.704, "b": 6.706, "c": 17.17}, "sites": [["Bi", "4a", 0, -0.0634, 0], ["H", "4a", 0, 0.2844, 0.2859], ["Se", "4a", 0, 0.3576, 0.1072], ["Se", "4a", 0, 0.5528, 0.3684], ["O", "4a", 0, 0.2602, 0.0119], ["O", "4a", 0, 0.4268, 0.2756], ["O", "8b", 0.2289, 0.4317, 0.4084], ["O", "8b", 0.2296, 0.4848, 0.5952]], "relaxed_in": "r²SCAN+rVV10", "starting_structure": "a calculated one from the Materials Cloud three-dimensional crystals database, as copied in the data set Massive Atomic Diversity"}, "values": {"filled_shells": {"Bi 6s": {"electrons_per_atom": 1.8, "centre_eV": -7.89, "lower_mark_eV": -11.1, "upper_mark_eV": -1.1}, "Bi 6p": {"electrons_per_atom": 1.3, "centre_eV": -3.69, "lower_mark_eV": -6.7, "upper_mark_eV": -1.2}, "H 1s": {"electrons_per_atom": 0.3, "centre_eV": -6.63, "lower_mark_eV": -11.2, "upper_mark_eV": -2.5}, "Se 4p": {"electrons_per_atom": 2.1, "centre_eV": -4.68, "lower_mark_eV": -7.3, "upper_mark_eV": -1.2}, "O 2p": {"electrons_per_atom": 4.9, "centre_eV": -2.73, "lower_mark_eV": -6.9, "upper_mark_eV": -0.6}}, "shares_within_0.3_eV_of_the_valence_band_top_percent": {"O 2p": 77, "Se 4p": 9, "Bi 6s": 3, "Bi 6p": 2, "the rest": 10}, "shares_within_0.3_eV_of_the_conduction_band_bottom_percent": {"Se 4p": 42, "Bi 6p": 22, "O 2p": 15, "H 1s": 4, "the rest": 17}, "shares_of_the_highest_filled_state_percent": {"O 2p": 80, "Se 4p": 8, "Bi 6s": 2, "the rest": 8}, "shares_of_the_lowest_empty_state_percent": {"Se 4p": 44, "O 2p": 15, "Bi 6p": 13, "H 1s": 8, "the rest": 20}}, "ground_state": {"method": "r²SCAN+rVV10", "program": "our DFT code", "energy_above_hull_meV_per_atom": 49, "magnetic_order": "none"}, "notes_on_the_results": {"notes": ["What a shell has below the lowest energy that is counted, as in the 2s bands of N, O and F, is left out, so its count can be short. That limit may run through a band here, so the marks and centres of H 1s may depend on it.", "The remaining notes are on the crystal's structure and ground state.", "The crystal's relaxation moved far from the starting structure.", "Another structure of this formula, in space group Cc, lies 22 meV per atom below the crystal."]}, "run_times": {"this_property": ["Our DFT code, r²SCAN+rVV10 single point with density of states (20 atoms, 108 k-points, 676-point k-mesh for the density of states): 55 s on 16 vCPUs (AMD EPYC)."]}}